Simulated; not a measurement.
{"pair": "Ba–Lu", "atomic_numbers": [56, 71], "series": ["Short-range repulsion between Ba and another atom", "Short-range repulsion between Lu and another atom"], "about": "The energy of two neutral atoms as they're pushed together, over that of the separate atoms in the same method. It sets how an ion scatters and slows in plasma etching, sputtering and implantation. Each value is that of the lowest electronic state found with the nuclei at rest. A real collision can be too fast to stay in that state, and can eject electrons, and in a solid the neighbours change the last few eV.", "method": "All-electron calculations in PySCF, spin-unrestricted, with scalar relativity (spin-free X2C), Gaussian nuclei, density fitting and no spin–orbit coupling. The basis is Dyall's uncontracted all-electron triple-zeta one, to which we added even-tempered diffuse functions, and d and f functions in its gaps. It has no counterpoise correction. Of the functionals, r²SCAN is the main one, and only ωB97M-V has a term for dispersion.", "search": "At each distance r²SCAN searched the spins and the numbers of filled σ, π, δ and φ orbitals, in the like double-zeta basis, with real orbitals and the symmetry C2v. It moved one electron at a time, tried the neighbouring distances' configurations and orbitals, and tried opposite spins on the two atoms. The other methods ranked up to twelve of its configurations within 2 eV of its lowest, in that basis. Its own lowest few and each of theirs were then run in the triple-zeta basis, where each method gives its lowest. They all start from r²SCAN's orbitals, so they can miss a state that it puts higher or lacks, as where Hartree–Fock would part the two spins further, or slide into another of the same symmetry. No solution's stability was tested, so one may be a saddle point, and too high. For each free atom, up to eight within 2 eV were run in every method. A d-block atom was also run from every high-spin filling of its s and d orbitals, and of their hybrids. Under about 100 eV, Hartree–Fock then made a like search of its own for the pair, and gives the lower of its two results. MP2 and CCSD(T) weren't run on that search's states.", "correlated_methods": "CCSD(T) is unrestricted MP2 in the triple-zeta basis, plus the difference between CCSD(T) and MP2 in the double-zeta one, without its highest empty orbitals. For the pair it's the lowest over the configurations that are lowest in r²SCAN, ωB97M-V or MP2. A run with an amplitude over 0.6 has broken down, and isn't counted, for the pair or for an atom. CCSD(T) also needs the same Hartree–Fock determinant in both bases. So under 100 eV it isn't given where a jump in the difference between their MP2 correlation energies suggests otherwise, as at about 0.2% of points. MP2 and CCSD(T) correlate the outer 33 of the 127 electrons, and are given only at distances where a gap still lies between those and the rest. In MP2 tests of four heavy pairs that freeze shallow shells, that raised the repulsion by up to 4% at 20 to 110 eV, and by up to 16% at a few eV.", "formulas": "ZBL, Kr–C and Molière aren't calculations of this pair. They're the general screened Coulomb formulas that simulators of sputtering and implantation use, with the last two on Firsov's screening length, as in SDTrimSP's manual (Mutzke et al., report IPP 2019-02).", "numerical_checks": "A sample of 89 pairs was searched again, about twice as widely. Atoms with open d shells are the hardest to search, and there is one such atom in 39 of those pairs, and two in 14. Of the sample's 1845 distances, the second search was over 0.05 eV lower at 5 (at worst by 0.08 eV, for Mg–La at 2.2 Å, or 4% of its energy of 2.11 eV), and the first at 4 (at worst by 0.12 eV, for Br–Zr at 2 Å, or 7.1% of its energy of -1.67 eV). At 24 test geometries of 12 pairs, a much finer grid, exact integrals on the same density, and dropping fewer nearly dependent functions each moved r²SCAN's repulsion by at most 0.004 eV, and at most 0.7%.", "lab_check": "This sort of pair hasn't been checked against measurements, which we have only for pairs of noble gases. Pairs of noble gases missed our check against 26 curves of 14 pairs, which were fitted to the scattering of fast beams between 1954 and 1974, and mostly come from one review (Leonas, Sov. Phys. Usp. 15, 266 (1973)). At the middles of those curves, from 0.4 to 78 eV, r²SCAN's closest approach is off by a mean 5.4% (the mark was 5%, the signed mean is +3.7% and the worst 13%), CCSD(T)'s by 5.4% and the ZBL formula's by 9.7%. In its changes between pairs, of a mean 0.61 Å, r²SCAN is off by 21% (the mark was a third), with the right sign in 219 of the 222 over 0.1 Å.", "doubts": ["Some of these results are doubtful; see the notes after them."], "free_atoms_in_r²SCAN": {"Ba": {"spin": 0, "highest_filled_level_eV": -3.21}, "Lu": {"spin": 1, "highest_filled_level_eV": -2.62}}, "energies_eV": [{"distance_Å": 0.4, "r²SCAN": 8440.5, "LDA": 8421.9, "PBE0": 8436.2, "ωB97M-V": 8441.8, "Hartree–Fock": 8446.3, "MP2": 8449.2, "CCSD(T)": 8448.7, "ZBL": 9501.4, "Kr–C": 8267.8, "Molière": 10032.5}, {"distance_Å": 0.45, "r²SCAN": 5807.0, "LDA": 5793.0, "PBE0": 5805.0, "ωB97M-V": 5809.6, "Hartree–Fock": 5814.6, "ZBL": 6688.9, "Kr–C": 5746.0, "Molière": 7243.0}, {"distance_Å": 0.5, "r²SCAN": 4129.9, "LDA": 4119.0, "PBE0": 4129.2, "ωB97M-V": 4133.4, "Hartree–Fock": 4137.5, "ZBL": 4817.4, "Kr–C": 4084.4, "Molière": 5307.6}, {"distance_Å": 0.6, "r²SCAN": 2243.0, "LDA": 2234.9, "PBE0": 2243.7, "ωB97M-V": 2247.1, "Hartree–Fock": 2254.3, "ZBL": 2634.1, "Kr–C": 2176.5, "Molière": 2942.4}, {"distance_Å": 0.7, "r²SCAN": 1273.5, "LDA": 1266.6, "PBE0": 1274.9, "ωB97M-V": 1277.6, "Hartree–Fock": 1287.3, "MP2": 1281.3, "CCSD(T)": 1284.2, "ZBL": 1518.6, "Kr–C": 1223.0, "Molière": 1680.8}, {"distance_Å": 0.8, "r²SCAN": 752.6, "LDA": 746.8, "PBE0": 754.4, "ωB97M-V": 756.4, "Hartree–Fock": 766.8, "MP2": 756.3, "CCSD(T)": 760.8, "ZBL": 910.8, "Kr–C": 713.5, "Molière": 980.7}, {"distance_Å": 0.9, "r²SCAN": 466.4, "LDA": 461.4, "PBE0": 468.4, "ωB97M-V": 470.0, "Hartree–Fock": 480.2, "MP2": 468.7, "CCSD(T)": 473.1, "ZBL": 563.9, "Kr–C": 427.6, "Molière": 581.3}, {"distance_Å": 1.0, "r²SCAN": 299.1, "LDA": 294.8, "PBE0": 301.1, "ωB97M-V": 302.5, "Hartree–Fock": 312.6, "MP2": 300.8, "CCSD(T)": 304.9, "ZBL": 358.7, "Kr–C": 261.3, "Molière": 348.9}, {"distance_Å": 1.1, "r²SCAN": 195.5, "LDA": 191.8, "PBE0": 197.2, "ωB97M-V": 198.5, "Hartree–Fock": 207.8, "MP2": 196.6, "CCSD(T)": 200.4, "ZBL": 233.6, "Kr–C": 162.0, "Molière": 211.6}, {"distance_Å": 1.2, "r²SCAN": 130.4, "LDA": 127.3, "PBE0": 132.0, "ωB97M-V": 133.2, "Hartree–Fock": 141.0, "MP2": 131.1, "CCSD(T)": 134.5, "ZBL": 155.4, "Kr–C": 101.6, "Molière": 129.3}, {"distance_Å": 1.3, "r²SCAN": 87.99, "LDA": 85.78, "PBE0": 89.49, "ωB97M-V": 90.75, "Hartree–Fock": 96.6, "MP2": 88.73, "CCSD(T)": 91.77, "ZBL": 105.4, "Kr–C": 64.22, "Molière": 79.63}, {"distance_Å": 1.4, "r²SCAN": 59.66, "LDA": 57.8, "PBE0": 61.06, "ωB97M-V": 62.18, "Hartree–Fock": 67.24, "MP2": 60.26, "CCSD(T)": 62.96, "ZBL": 72.71, "Kr–C": 40.9, "Molière": 49.31}, {"distance_Å": 1.5, "r²SCAN": 40.93, "LDA": 39.25, "PBE0": 42.14, "ωB97M-V": 43.08, "Hartree–Fock": 47.72, "MP2": 41.32, "CCSD(T)": 43.66, "ZBL": 50.97, "Kr–C": 26.2, "Molière": 30.7}, {"distance_Å": 1.6, "r²SCAN": 28.11, "LDA": 26.77, "PBE0": 29.21, "ωB97M-V": 30.16, "Hartree–Fock": 34.43, "MP2": 28.61, "CCSD(T)": 30.61, "ZBL": 36.23, "Kr–C": 16.86, "Molière": 19.19}, {"distance_Å": 1.8, "r²SCAN": 13.15, "LDA": 12.25, "PBE0": 14.03, "ωB97M-V": 14.93, "Hartree–Fock": 18.07, "MP2": 13.81, "CCSD(T)": 15.13, "ZBL": 18.98, "Kr–C": 7.071, "Molière": 7.589}, {"distance_Å": 2.0, "r²SCAN": 6.006, "LDA": 5.44, "PBE0": 6.715, "ωB97M-V": 7.511, "Hartree–Fock": 9.535, "MP2": 6.949, "CCSD(T)": 7.62, "ZBL": 10.33, "Kr–C": 3.003, "Molière": 3.038}, {"distance_Å": 2.2, "r²SCAN": 2.517, "LDA": 2.081, "PBE0": 3.006, "ωB97M-V": 3.628, "Hartree–Fock": 5.089, "MP2": 3.299, "CCSD(T)": 3.683, "ZBL": 5.784, "Kr–C": 1.289, "Molière": 1.228}, {"distance_Å": 2.4, "r²SCAN": 0.654, "LDA": 0.393, "PBE0": 1.114, "ωB97M-V": 1.726, "Hartree–Fock": 2.739, "MP2": 1.578, "CCSD(T)": 1.728, "ZBL": 3.308, "Kr–C": 0.558, "Molière": 0.501}, {"distance_Å": 2.6, "r²SCAN": -0.271, "LDA": -0.415, "PBE0": 0.167, "ωB97M-V": 0.804, "Hartree–Fock": 1.276, "MP2": 1.172, "CCSD(T)": 0.931, "ZBL": 1.922, "Kr–C": 0.243, "Molière": 0.206}, {"distance_Å": 2.8, "r²SCAN": -0.712, "LDA": -0.786, "PBE0": -0.314, "ωB97M-V": 0.298, "Hartree–Fock": 0.363, "MP2": 0.542, "CCSD(T)": 0.206, "ZBL": 1.13, "Kr–C": 0.106, "Molière": 0.085}], "closest_approach": {"about": "The turning point of a head-on collision with that energy in the centre-of-mass frame, by interpolating each method's energies.", "values": [{"energy_eV": 1, "distance_Å": {"r²SCAN": 2.351, "LDA": 2.31, "PBE0": 2.418, "ωB97M-V": 2.546, "Hartree–Fock": 2.648, "MP2": 2.658, "CCSD(T)": 2.582, "ZBL": 2.846, "Kr–C": 2.26, "Molière": 2.246}, "formulas'_errors_in_%_of_r²SCAN's_distance": {"ZBL": 21.1, "Kr–C": -3.8, "Molière": -4.5}, "of_the_methods_but_Hartree–Fock": {"spread_in_%_of_r²SCAN's_distance": 14.8, "against_ZBL": "all stop the atoms closer together"}}, {"energy_eV": 3, "distance_Å": {"r²SCAN": 2.163, "LDA": 2.13, "PBE0": 2.2, "ωB97M-V": 2.252, "Hartree–Fock": 2.373, "MP2": 2.225, "CCSD(T)": 2.254, "ZBL": 2.436, "Kr–C": 2.0, "Molière": 2.003}, "formulas'_errors_in_%_of_r²SCAN's_distance": {"ZBL": 12.6, "Kr–C": -7.5, "Molière": -7.4}, "of_the_methods_but_Hartree–Fock": {"spread_in_%_of_r²SCAN's_distance": 5.7, "against_ZBL": "all stop the atoms closer together"}}, {"energy_eV": 10, "distance_Å": {"r²SCAN": 1.871, "LDA": 1.851, "PBE0": 1.893, "ωB97M-V": 1.917, "Hartree–Fock": 1.985, "MP2": 1.894, "CCSD(T)": 1.921, "ZBL": 2.011, "Kr–C": 1.72, "Molière": 1.74}, "formulas'_errors_in_%_of_r²SCAN's_distance": {"ZBL": 7.5, "Kr–C": -8.1, "Molière": -7.0}, "of_the_methods_but_Hartree–Fock": {"spread_in_%_of_r²SCAN's_distance": 3.7, "against_ZBL": "all stop the atoms closer together"}}, {"energy_eV": 30, "distance_Å": {"r²SCAN": 1.583, "LDA": 1.57, "PBE0": 1.593, "ωB97M-V": 1.601, "Hartree–Fock": 1.642, "MP2": 1.587, "CCSD(T)": 1.606, "ZBL": 1.657, "Kr–C": 1.469, "Molière": 1.505}, "formulas'_errors_in_%_of_r²SCAN's_distance": {"ZBL": 4.7, "Kr–C": -7.2, "Molière": -4.9}, "of_the_methods_but_Hartree–Fock": {"spread_in_%_of_r²SCAN's_distance": 2.2, "against_ZBL": "all stop the atoms closer together"}}, {"energy_eV": 100, "distance_Å": {"r²SCAN": 1.267, "LDA": 1.261, "PBE0": 1.271, "ωB97M-V": 1.274, "Hartree–Fock": 1.291, "MP2": 1.269, "CCSD(T)": 1.277, "ZBL": 1.314, "Kr–C": 1.203, "Molière": 1.253}, "formulas'_errors_in_%_of_r²SCAN's_distance": {"ZBL": 3.7, "Kr–C": -5.0, "Molière": -1.1}, "of_the_methods_but_Hartree–Fock": {"spread_in_%_of_r²SCAN's_distance": 1.3, "against_ZBL": "all stop the atoms closer together"}}, {"energy_eV": 300, "distance_Å": {"r²SCAN": 0.999, "LDA": 0.996, "PBE0": 1.001, "ωB97M-V": 1.002, "Hartree–Fock": 1.01, "MP2": 1.001, "CCSD(T)": 1.004, "ZBL": 1.041, "Kr–C": 0.972, "Molière": 1.03}, "formulas'_errors_in_%_of_r²SCAN's_distance": {"ZBL": 4.2, "Kr–C": -2.8, "Molière": 3.1}, "of_the_methods_but_Hartree–Fock": {"spread_in_%_of_r²SCAN's_distance": 0.8, "against_ZBL": "all stop the atoms closer together"}}, {"energy_eV": 1000, "distance_Å": {"r²SCAN": 0.745, "LDA": 0.744, "PBE0": 0.745, "ωB97M-V": 0.746, "Hartree–Fock": 0.748, "MP2": 0.746, "CCSD(T)": 0.747, "ZBL": 0.781, "Kr–C": 0.737, "Molière": 0.796}, "formulas'_errors_in_%_of_r²SCAN's_distance": {"ZBL": 4.9, "Kr–C": -1.1, "Molière": 6.9}, "of_the_methods_but_Hartree–Fock": {"spread_in_%_of_r²SCAN's_distance": 0.4, "against_ZBL": "all stop the atoms closer together"}}, {"energy_eV": 3000, "distance_Å": {"r²SCAN": 0.551, "LDA": 0.55, "PBE0": 0.551, "ωB97M-V": 0.551, "Hartree–Fock": 0.551, "ZBL": 0.578, "Kr–C": 0.548, "Molière": 0.597}, "formulas'_errors_in_%_of_r²SCAN's_distance": {"ZBL": 4.8, "Kr–C": -0.6, "Molière": 8.3}, "of_the_methods_but_Hartree–Fock": {"spread_in_%_of_r²SCAN's_distance": 0.1, "against_ZBL": "all stop the atoms closer together"}}]}, "momentum_transfer_cross_section": {"about": "The classical scattering integral of 1 − cos θ over the impact area, at that energy in the centre-of-mass frame, by our own quadrature. A calculated curve counts only where it's positive, so the pair's attraction is left out. The nuclear stopping is the energy that the moving atom loses to one at rest, integrated over the impact area, and so is that area times half its loss in a head-on collision. It's for the elements' mean masses, and leaves out electronic stopping.", "values": [{"energy_eV": 100, "area_Å²": {"r²SCAN": 5.8, "LDA": 5.74, "PBE0": 5.84, "ωB97M-V": 5.87, "Hartree–Fock": 6.06, "CCSD(T)": 5.9, "ZBL": 6.21, "Kr–C": 5.12, "Molière": 5.49}, "formulas'_errors_in_%_of_r²SCAN's_area": {"ZBL": 7.1, "Kr–C": -11.7, "Molière": -5.4}, "nuclear_stopping": {"Ba on Lu": {"energy_in_the_laboratory_eV": 178, "eV_Å²": {"r²SCAN": 510.0, "ZBL": 546.0}}, "Lu on Ba": {"energy_in_the_laboratory_eV": 227, "eV_Å²": {"r²SCAN": 650.0, "ZBL": 696.0}}}}, {"energy_eV": 300, "area_Å²": {"r²SCAN": 3.69, "LDA": 3.66, "PBE0": 3.7, "ωB97M-V": 3.71, "Hartree–Fock": 3.78, "CCSD(T)": 3.72, "ZBL": 3.97, "Kr–C": 3.42, "Molière": 3.79}, "formulas'_errors_in_%_of_r²SCAN's_area": {"ZBL": 7.5, "Kr–C": -7.3, "Molière": 2.8}, "nuclear_stopping": {"Ba on Lu": {"energy_in_the_laboratory_eV": 535, "eV_Å²": {"r²SCAN": 973.0, "ZBL": 1050.0}}, "Lu on Ba": {"energy_in_the_laboratory_eV": 682, "eV_Å²": {"r²SCAN": 1240.0, "ZBL": 1330.0}}}}, {"energy_eV": 1000, "area_Å²": {"r²SCAN": 2.09, "LDA": 2.09, "PBE0": 2.1, "ωB97M-V": 2.1, "Hartree–Fock": 2.12, "CCSD(T)": 2.11, "ZBL": 2.29, "Kr–C": 2.03, "Molière": 2.35}, "formulas'_errors_in_%_of_r²SCAN's_area": {"ZBL": 9.5, "Kr–C": -2.9, "Molière": 12.0}, "nuclear_stopping": {"Ba on Lu": {"energy_in_the_laboratory_eV": 1785, "eV_Å²": {"r²SCAN": 1840.0, "ZBL": 2020.0}}, "Lu on Ba": {"energy_in_the_laboratory_eV": 2274, "eV_Å²": {"r²SCAN": 2350.0, "ZBL": 2570.0}}}}, {"energy_eV": 3000, "area_Å²": {"r²SCAN": 1.18, "LDA": 1.18, "PBE0": 1.18, "ωB97M-V": 1.18, "Hartree–Fock": 1.19, "ZBL": 1.3, "Kr–C": 1.16, "Molière": 1.38}, "formulas'_errors_in_%_of_r²SCAN's_area": {"ZBL": 9.8, "Kr–C": -1.5, "Molière": 16.6}, "nuclear_stopping": {"Ba on Lu": {"energy_in_the_laboratory_eV": 5355, "eV_Å²": {"r²SCAN": 3120.0, "ZBL": 3420.0}}, "Lu on Ba": {"energy_in_the_laboratory_eV": 6822, "eV_Å²": {"r²SCAN": 3970.0, "ZBL": 4360.0}}}}]}, "electronic_states": {"about": "In r²SCAN. The screening is the energy as a share of the bare nuclei's repulsion. The spin is the excess of electrons with one spin over those with the other, or 2S. Where S² is well over S(S + 1), the determinant mixes several spin states, and its spin needn't be the true ground state's. Other methods' spins are given where their lowest configuration's differs. A dipole is positive if the second atom's end is. The next configuration's energy is over the lowest's, and is given only where one that was run lies within 1 eV. It has to differ in its numbers of σ, π, δ or φ electrons, or of doubly filled orbitals.", "values": [{"distance_Å": 0.4, "screening": 0.059, "electrons": "43 σ, 52 π, 24 δ, 8 φ", "spin": 1, "S²": 0.76, "highest_filled_level_eV": -3.73, "dipole_D": 0.69, "starts_tried": 14}, {"distance_Å": 0.45, "screening": 0.0456, "electrons": "44 σ, 52 π, 24 δ, 7 φ", "spin": 1, "S²": 0.76, "highest_filled_level_eV": -4.18, "dipole_D": 4.62, "starts_tried": 16}, {"distance_Å": 0.5, "screening": 0.0361, "electrons": "45 σ, 52 π, 24 δ, 6 φ", "spin": 1, "S²": 1.75, "highest_filled_level_eV": -4.46, "dipole_D": 1.44, "spin_in_other_methods": {"LDA": 3, "PBE0": 3, "ωB97M-V": 3, "Hartree–Fock": 3}, "next_configuration_eV": 0.88, "starts_tried": 17}, {"distance_Å": 0.6, "screening": 0.0235, "electrons": "45 σ, 52 π, 24 δ, 6 φ", "spin": 1, "S²": 1.75, "highest_filled_level_eV": -1.51, "dipole_D": 0.17, "next_configuration_eV": 0.11, "starts_tried": 18}, {"distance_Å": 0.7, "screening": 0.0156, "electrons": "46 σ, 52 π, 24 δ, 5 φ", "spin": 1, "S²": 0.75, "highest_filled_level_eV": -2.1, "dipole_D": -4.26, "starts_tried": 19}, {"distance_Å": 0.8, "screening": 0.0105, "electrons": "46 σ, 53 π, 24 δ, 4 φ", "spin": 1, "S²": 0.77, "highest_filled_level_eV": -2.92, "dipole_D": -5.92, "spin_in_other_methods": {"Hartree–Fock": 3}, "next_configuration_eV": 0.41, "starts_tried": 18}, {"distance_Å": 0.9, "screening": 0.00733, "electrons": "46 σ, 53 π, 24 δ, 4 φ", "spin": 1, "S²": 0.76, "highest_filled_level_eV": -3.13, "dipole_D": -5.44, "spin_in_other_methods": {"Hartree–Fock": 3}, "next_configuration_eV": 0.25, "starts_tried": 19}, {"distance_Å": 1.0, "screening": 0.00522, "electrons": "46 σ, 53 π, 24 δ, 4 φ", "spin": 1, "S²": 0.76, "highest_filled_level_eV": -3.05, "dipole_D": -4.27, "next_configuration_eV": 0.82, "starts_tried": 14}, {"distance_Å": 1.1, "screening": 0.00376, "electrons": "46 σ, 53 π, 24 δ, 4 φ", "spin": 1, "S²": 0.76, "highest_filled_level_eV": -3.01, "dipole_D": -2.93, "next_configuration_eV": 0.84, "starts_tried": 15}, {"distance_Å": 1.2, "screening": 0.00273, "electrons": "47 σ, 52 π, 24 δ, 4 φ", "spin": 1, "S²": 0.75, "highest_filled_level_eV": -3.13, "dipole_D": -0.68, "spin_in_other_methods": {"Hartree–Fock": 3}, "next_configuration_eV": 0.0, "starts_tried": 23}, {"distance_Å": 1.3, "screening": 0.002, "electrons": "47 σ, 54 π, 22 δ, 4 φ", "spin": 5, "S²": 8.77, "highest_filled_level_eV": -3.61, "dipole_D": -1.13, "spin_in_other_methods": {"LDA": 1, "MP2": 1}, "next_configuration_eV": 0.16, "starts_tried": 22}, {"distance_Å": 1.4, "screening": 0.00146, "electrons": "47 σ, 54 π, 22 δ, 4 φ", "spin": 5, "S²": 8.76, "highest_filled_level_eV": -3.35, "dipole_D": -1.13, "spin_in_other_methods": {"LDA": 3, "ωB97M-V": 3, "MP2": 3, "CCSD(T)": 3}, "next_configuration_eV": 0.16, "starts_tried": 21}, {"distance_Å": 1.5, "screening": 0.00107, "electrons": "47 σ, 54 π, 22 δ, 4 φ", "spin": 5, "S²": 8.76, "highest_filled_level_eV": -3.15, "dipole_D": -1.12, "spin_in_other_methods": {"LDA": 3, "PBE0": 3, "ωB97M-V": 3, "MP2": 3, "CCSD(T)": 3}, "next_configuration_eV": 0.02, "starts_tried": 23}, {"distance_Å": 1.6, "screening": 0.000785, "electrons": "48 σ, 54 π, 21 δ, 4 φ", "spin": 3, "S²": 3.77, "highest_filled_level_eV": -3.15, "dipole_D": -1.17, "spin_in_other_methods": {"Hartree–Fock": 5}, "next_configuration_eV": 0.23, "starts_tried": 25}, {"distance_Å": 1.8, "screening": 0.000413, "electrons": "48 σ, 54 π, 21 δ, 4 φ", "spin": 3, "S²": 3.77, "highest_filled_level_eV": -2.7, "dipole_D": -1.38, "next_configuration_eV": 0.62, "starts_tried": 21}, {"distance_Å": 2.0, "screening": 0.00021, "electrons": "48 σ, 54 π, 21 δ, 4 φ", "spin": 3, "S²": 3.77, "highest_filled_level_eV": -2.39, "dipole_D": -2.33, "spin_in_other_methods": {"ωB97M-V": 1}, "next_configuration_eV": 0.31, "starts_tried": 19}, {"distance_Å": 2.2, "screening": 9.67e-05, "electrons": "49 σ, 54 π, 20 δ, 4 φ", "spin": 3, "S²": 3.78, "highest_filled_level_eV": -2.48, "dipole_D": -5.96, "spin_in_other_methods": {"LDA": 1}, "next_configuration_eV": 0.07, "starts_tried": 18}, {"distance_Å": 2.4, "screening": 2.74e-05, "electrons": "49 σ, 54 π, 20 δ, 4 φ", "spin": 3, "S²": 3.81, "highest_filled_level_eV": -2.53, "dipole_D": -5.8, "spin_in_other_methods": {"Hartree–Fock": 1}, "next_configuration_eV": 0.24, "starts_tried": 20}, {"distance_Å": 2.6, "screening": -1.23e-05, "electrons": "49 σ, 54 π, 20 δ, 4 φ", "spin": 3, "S²": 3.86, "highest_filled_level_eV": -2.47, "dipole_D": -5.8, "spin_in_other_methods": {"Hartree–Fock": 1, "MP2": 1, "CCSD(T)": 1}, "next_configuration_eV": 0.3, "starts_tried": 18}, {"distance_Å": 2.8, "screening": -3.48e-05, "electrons": "49 σ, 54 π, 20 δ, 4 φ", "spin": 3, "S²": 3.91, "highest_filled_level_eV": -2.49, "dipole_D": -5.17, "spin_in_other_methods": {"Hartree–Fock": 1}, "next_configuration_eV": 0.37, "starts_tried": 18}]}, "convergence_with_the_basis": [{"distance_Å": 0.6, "r²SCAN_eV": {"double_zeta": 2274.1, "triple_zeta": 2243.0, "quadruple_zeta": 2227.8}, "triple_over_quadruple_in_%": 0.7}, {"distance_Å": 1.0, "r²SCAN_eV": {"double_zeta": 307.5, "triple_zeta": 299.1, "quadruple_zeta": 296.5}, "triple_over_quadruple_in_%": 0.9}, {"distance_Å": 1.6, "r²SCAN_eV": {"double_zeta": 28.45, "triple_zeta": 28.11, "quadruple_zeta": 27.89}, "triple_over_quadruple_in_%": 0.8}, {"distance_Å": 2.2, "r²SCAN_eV": {"double_zeta": 2.601, "triple_zeta": 2.517, "quadruple_zeta": 2.508}, "triple_over_quadruple_in_%": 0.4}], "against_VASP": {"about": "How close VASP's PAW files can come. These are other runs than those above: r²SCAN without spin and with Fermi smearing of 0.3 eV, for the pair and its atoms, so that both codes treat spin and occupations alike. The values are free energies. VASP had its PBE-made files, a cubic box of 11 Å and the stated cutoff. Its error is against PySCF with all electrons, and includes those of its frozen cores, its overlapping spheres, its cutoff and its box, and that of PySCF's basis. The box's reached 3.5% in tests with Cs, at 3 eV. VASP's error is given as a percentage only where the all-electron repulsion is over 3 eV. A null is a run that didn't converge or finish, as VASP's may not where its spheres overlap far.", "values": [{"distance_Å": 1.1, "all_electrons_eV": 195.6, "VASP_eV": {"Ba_sv and Lu_3 at 400 eV": 169.7, "Ba_sv and Lu at 400 eV": 255.2, "Ba_sv_GW and Lu at 900 eV": 207.6}, "error_in_%": {"Ba_sv and Lu_3 at 400 eV": -13.3, "Ba_sv and Lu at 400 eV": 30.5, "Ba_sv_GW and Lu at 900 eV": 6.2}}, {"distance_Å": 1.2, "all_electrons_eV": 130.4, "VASP_eV": {"Ba_sv and Lu_3 at 400 eV": 126.6, "Ba_sv and Lu at 400 eV": 186.0, "Ba_sv_GW and Lu at 900 eV": 137.0}, "error_in_%": {"Ba_sv and Lu_3 at 400 eV": -2.9, "Ba_sv and Lu at 400 eV": 42.6, "Ba_sv_GW and Lu at 900 eV": 5.0}}, {"distance_Å": 1.3, "all_electrons_eV": 88.22, "VASP_eV": {"Ba_sv and Lu_3 at 400 eV": 94.49, "Ba_sv and Lu at 400 eV": 136.7, "Ba_sv_GW and Lu at 900 eV": 92.16}, "error_in_%": {"Ba_sv and Lu_3 at 400 eV": 7.1, "Ba_sv and Lu at 400 eV": 55.0, "Ba_sv_GW and Lu at 900 eV": 4.5}}, {"distance_Å": 1.4, "all_electrons_eV": 59.97, "VASP_eV": {"Ba_sv and Lu_3 at 400 eV": 69.83, "Ba_sv and Lu at 400 eV": 95.46, "Ba_sv_GW and Lu at 900 eV": 62.76}, "error_in_%": {"Ba_sv and Lu_3 at 400 eV": 16.4, "Ba_sv and Lu at 400 eV": 59.2, "Ba_sv_GW and Lu at 900 eV": 4.7}}, {"distance_Å": 1.5, "all_electrons_eV": 41.14, "VASP_eV": {"Ba_sv and Lu_3 at 400 eV": 50.72, "Ba_sv and Lu at 400 eV": 63.99, "Ba_sv_GW and Lu at 900 eV": 43.13}, "error_in_%": {"Ba_sv and Lu_3 at 400 eV": 23.3, "Ba_sv and Lu at 400 eV": 55.6, "Ba_sv_GW and Lu at 900 eV": 4.9}}, {"distance_Å": 1.6, "all_electrons_eV": 28.42, "VASP_eV": {"Ba_sv and Lu_3 at 400 eV": 36.11, "Ba_sv and Lu at 400 eV": 42.15, "Ba_sv_GW and Lu at 900 eV": 29.8}, "error_in_%": {"Ba_sv and Lu_3 at 400 eV": 27.1, "Ba_sv and Lu at 400 eV": 48.3, "Ba_sv_GW and Lu at 900 eV": 4.9}}, {"distance_Å": 1.8, "all_electrons_eV": 13.59, "VASP_eV": {"Ba_sv and Lu_3 at 400 eV": 17.27, "Ba_sv and Lu at 400 eV": 18.07, "Ba_sv_GW and Lu at 900 eV": 14.23}, "error_in_%": {"Ba_sv and Lu_3 at 400 eV": 27.1, "Ba_sv and Lu at 400 eV": 33.0, "Ba_sv_GW and Lu at 900 eV": 4.7}}, {"distance_Å": 2.0, "all_electrons_eV": 6.312, "VASP_eV": {"Ba_sv and Lu_3 at 400 eV": 7.75, "Ba_sv and Lu at 400 eV": 7.888, "Ba_sv_GW and Lu at 900 eV": 6.621}, "error_in_%": {"Ba_sv and Lu_3 at 400 eV": 22.8, "Ba_sv and Lu at 400 eV": 25.0, "Ba_sv_GW and Lu at 900 eV": 4.9}}, {"distance_Å": 2.2, "all_electrons_eV": 2.7, "VASP_eV": {"Ba_sv and Lu_3 at 400 eV": 3.268, "Ba_sv and Lu at 400 eV": 3.401, "Ba_sv_GW and Lu at 900 eV": 2.86}}, {"distance_Å": 2.4, "all_electrons_eV": 0.914, "VASP_eV": {"Ba_sv and Lu_3 at 400 eV": 1.184, "Ba_sv and Lu at 400 eV": 1.273, "Ba_sv_GW and Lu at 900 eV": 1.009}}]}, "notes_on_the_results": {"doubts": ["At 2, 2.8 Å a coupled-cluster amplitude is over 0.25, so one determinant describes the pair poorly, and MP2 and CCSD(T) are less sure there."]}, "run_times": ["a free atom's levels in PySCF, in r²SCAN and then Hartree–Fock, to choose its frozen core, 2 runs (1 atoms): 6 to 18 s each on 16 vCPUs (AMD EPYC).", "all-electron runs of a free atom in PySCF: a search of its configurations in r²SCAN, and then LDA, PBE0, ωB97M-V, Hartree–Fock, MP2 and CCSD(T), 2 runs (1 atoms): 113 to 147 s each on 16 vCPUs (AMD EPYC).", "all-electron runs of the pair at each distance in PySCF: a search of its configurations in r²SCAN, and then LDA, PBE0, ωB97M-V, Hartree–Fock, MP2 and CCSD(T) (2 atoms): 25,715 s on 32 vCPUs (Intel Xeon).", "a search of the pair's configurations, in all-electron Hartree–Fock in PySCF (2 atoms): 11,287 s on 32 vCPUs (Intel Xeon).", "all-electron runs of a free atom in PySCF, from each high-spin filling of its s and d orbitals: r²SCAN, LDA, PBE0, ωB97M-V, Hartree–Fock, MP2 and CCSD(T) (1 atoms): 289 s on 16 vCPUs (Intel Xeon).", "all-electron r²SCAN single points without spin in PySCF, of the pair and its atoms (2 atoms): 619 s on 16 vCPUs (AMD EPYC)."]}